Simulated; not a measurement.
{"formula": "GeO2", "space_group": "P4_2/mnm", "property": "surface energy and band edges", "of": {"face": "(1 0 0)", "termination": "O, with Ge at 0.85 Å beneath it as cut"}, "method": {"name": "r²SCAN on a slab, with HSE06 for the band edges that are marked so", "program": "dft", "known_error": "In our tests on ten faces, ionisation energies were on average 0.4 eV off in HSE06 and 0.8 in r²SCAN, and up to 1.1 and 1.7 too low (MgO), and seven faces' affinities 0.3 and 0.4 eV off on average, and up to 0.9 and 1.2; the surface energy is untested."}, "notes": ["The cut breaks 15.8 Ge–O (1.91 Å) bonds per nm², for the two new faces together.", "The slab is bare and stoichiometric. A learned potential (PET-OMat) chose its cut and starting positions, from which r²SCAN relaxed it, with its middle held. A reconstruction may have been missed.", "The remaining notes are on the crystal's structure and ground state.", "The gap in r²SCAN is typically 20 to 30% too narrow, by our tests."], "values": {"surface_energy_J_per_m2": 1.19, "ionisation_energy_eV": 8.63, "electron_affinity_eV": 6.12, "ionisation_energy_hse06_eV": 9.57, "electron_affinity_hse06_eV": 5.83, "gap_at_face_eV": 2.51, "tensile_surface_stress_averaged_over_directions_N_per_m": 2.4, "outer_atoms_move_out_from_slab_middle_A": {"O": 0.11}}, "structure": {"cell": {"a": 4.411, "c": 2.87}, "sites": [["Ge", "2a", 0, 0, 0], ["O", "4f", 0.306, 0.306, 0]], "relaxed_in": "r²SCAN", "starting_structure": "a calculated one from the Materials Project", "slab": {"atoms": 36, "thickness_A": 26.5, "surface_cell": {"a": 2.87, "b": 4.41, "gamma": 90.0}}}, "ground_state": {"method": "r²SCAN", "program": "dft", "energy_above_hull_meV_per_atom": 0, "magnetic_order": "none"}, "notes_on_the_results": {"notes": ["The remaining notes are on the crystal's structure and ground state.", "The crystal's relaxation began in space group Pnnm with 6 atoms in the primitive cell, and ended within 0.03 Å of the higher symmetry of space group P4_2/mnm."]}, "run_times": {"this_property": ["The learned potential PET-OMat, first guess at the structure, which DFT may not use (6 atoms): 9 s on 4 vCPUs (Intel Xeon).", "The learned potential PET-OMat, screening and relaxations of candidate slabs, 3 runs (at most 128 atoms): from 33 s (1 face) to 5.3 min (12 faces) on 16 vCPUs, summing to 7.1 min.", "r²SCAN relaxation in a fixed cell, 6 runs (cell with vacuum): from 27 s (42 atoms, 18 k-points, 5 steps) to 3.6 min (54 atoms, 12 k-points, 7 steps) on 16 vCPUs, summing to 8.0 min.", "r²SCAN single point, 10 runs: from 2 s (6 atoms, 224 k-points) to 2.5 min (36 atoms, 35 k-points, cell with vacuum) on 4 vCPUs (Intel Xeon), summing to 8.4 min.", "r²SCAN single point, 3 runs (21 k-points, cell with vacuum): from 19 s (36 atoms) to 39 s (54 atoms) on 16 vCPUs (AMD EPYC), summing to 91 s.", "r²SCAN single point with band energies, 3 runs (cell with vacuum): from 57 s (42 atoms, 28 k-points, bands at 34 k-points) to 93 s (54 atoms, 21 k-points, bands at 27 k-points) on 16 vCPUs, summing to 3.6 min.", "r²SCAN single point with band energies, 2 runs (6 atoms, bands at 1 k-point): 3 s (200 k-points) and 3 s (175 k-points) on 4 vCPUs (Intel Xeon).", "HSE06 single point, 4 runs: from 8 s (6 atoms, 200 k-points) to 4.8 min (36 atoms, 10 k-points, cell with vacuum) on 16 vCPUs (AMD EPYC), summing to 6.6 min.", "Together these used 7.8 vCPU-hours.", "These runs were for 3 cuts of its faces together."]}}